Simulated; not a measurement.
{"formula": "Y2Ni4InGe3", "space_group": "P-4m2", "property": "electric field gradients and quadrupole couplings", "method": {"name": "r²SCAN", "program": "our DFT code", "known_error": "In our tests on 74 crystals, 83 quadrupole couplings of various elements lay typically 10% from the measured ones, and within 25% four times in five, though small ones can be far off."}, "notes": ["The gradients are for atoms at rest. Vzz is the tensor's principal value of largest size. A coupling is the size of eQVzz/h, for the isotope's tabulated quadrupole moment Q (Stone, IAEA, INDC(NDS)-0833, 2021). A site's number counts its element's sites in the structure's order.", "Spin–orbit coupling is left out, which can move the gradients at and beside In. In our tests it moved some heavy elements' by next to nothing, and Bi's in Bi₂Se₃ by over half."], "caution": "Some of these results are doubtful; see the notes after them.", "structure": {"cell": {"a": 4.073, "c": 9.957}, "sites": [["Y", "2g", 0, 0.5, 0.238], ["Ni", "1a", 0, 0, 0], ["Ni", "1b", 0.5, 0.5, 0], ["Ni", "2g", 0, 0.5, 0.6457], ["In", "1c", 0.5, 0.5, 0.5], ["Ge", "1d", 0, 0, 0.5], ["Ge", "2g", 0, 0.5, 0.8767]], "relaxed_in": "r²SCAN", "starting_structure": "a calculated one from the Alexandria database"}, "values": {"sites": {"Y": {"Vzz_1e21_V_per_m2": 3.17, "asymmetry": 0.64}, "Ni1": {"Vzz_1e21_V_per_m2": 0.28, "asymmetry": 0.0, "isotope": "61Ni", "quadrupole_coupling_size_MHz": 1.09, "highest_NQR_line_MHz": 0.543}, "Ni2": {"Vzz_1e21_V_per_m2": 0.6, "asymmetry": 0.0, "isotope": "61Ni", "quadrupole_coupling_size_MHz": 2.34, "highest_NQR_line_MHz": 1.17}, "Ni3": {"Vzz_1e21_V_per_m2": 0.64, "asymmetry": 0.75, "isotope": "61Ni", "quadrupole_coupling_size_MHz": 2.5, "highest_NQR_line_MHz": 1.36}, "In": {"Vzz_1e21_V_per_m2": -10.7, "asymmetry": 0.0, "Vzz_axis": "along c", "isotope": "115In", "quadrupole_coupling_size_MHz": 200, "highest_NQR_line_MHz": 33.4}, "Ge1": {"Vzz_1e21_V_per_m2": -4.08, "asymmetry": 0.0, "isotope": "73Ge", "quadrupole_coupling_size_MHz": 19.4, "highest_NQR_line_MHz": 3.23}, "Ge2": {"Vzz_1e21_V_per_m2": -0.9, "asymmetry": 0.49, "isotope": "73Ge", "quadrupole_coupling_size_MHz": 4.28, "highest_NQR_line_MHz": 0.699}}}, "ground_state": {"method": "r²SCAN", "program": "our DFT code", "energy_above_hull_meV_per_atom": 24, "magnetic_order": "none"}, "notes_on_the_results": {"notes": ["By Löwdin's projections, In's p orbital along the axis of Vzz holds 0.97 electrons, and the two across it 0.71 each on average. These counts move charge from anions to cations, so they compare only between sites with like neighbours, and to about 0.03 electron. In our tests such counts followed large changes of a gradient, but not always those of about 10%.", "The gradient at Ni1, Ni2 and Ni3 is less sure than the known error says. In our repeats of gradients over 0.3 × 10²¹ V/m² that passed our other checks, our DFT code's and VASP's sizes differed by over a quarter at 17 of 48 sites of Ni and 12 of 44 of Ir, against 4% of all others.", "At Y, Ni1, Ni2, Ni3, Ge1 and Ge2, a coarser mesh of k-points may change the gradient by up to a quarter, or by 0.04 × 10²¹ V/m² where it is small."]}, "run_times": {"this_property": ["Our DFT code, r²SCAN single point with electric field gradients (10 atoms, 2,352 k-points): 35 s on 16 vCPUs (AMD EPYC).", "Our DFT code, r²SCAN single point with electric field gradients (10 atoms, 1,152 k-points): 80 s on 4 vCPUs (AMD EPYC).", "Our DFT code, r²SCAN single point (10 atoms, 576 k-points): 60 s on 4 vCPUs (AMD EPYC).", "Together these used 19 vCPU-minutes."]}}